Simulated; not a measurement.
{"material": "amorphous Si₅₁Al₄₉ oxynitride with 47% N", "family": "silicate glasses and oxynitrides", "design": {"base": "Si", "second": "Al", "second_percent": 49, "third": null, "third_percent": 0, "fourth": null, "fourth_percent": 0, "nitrogen": 47}, "nominal_atomic_percent": {"Al": 20.24, "N": 27.59, "O": 31.11, "Si": 21.07}, "method": "One cell of this glass, which learned potentials quenched from the melt and DFT then relaxed. One cell's values scatter about the glass's. Springs kept the hot anions from pairing. So fast a quench leaves more disorder than a real glass has, and the composition may really crystallise or unmix. VASP then calculated the cells in r²SCAN+rVV10 at one k-point, without spin. A cell counts as relaxed if no force is over 0.15 eV/Å. A learned potential proposes how the ions follow a strain or a field, and directions in which it slides are pinned. That can leave one cell's modulus a fifth too high. The moduli are Voigt's averages, an upper bound. Neighbours are counted within 1.32 times the cation's usual distance to its three nearest anions, and their means are over the cations. The mean bond length averages each kind of bond's median. The formation energy is from the elements' crystals and molecules, whose runs had their own cutoff and k-meshes, with no correction. The electrons' responses are plain r²SCAN's. The spectrum is of independent electrons on a finer mesh, with the empty bands raised by HSE06's shift. Tauc's line is fitted where α is 30,000 to 200,000 per cm, and no gap is given where it ends well below the cells' lowest transitions. The index is at 633 nm, from ε∞ in a finite field, with that spectrum's dispersion.", "check_against_measurements": {"summary": "Against measurements on dense films and bulk glasses of oxides and oxynitrides, this method's mean error, and its root-mean-square error in a change, were: density 1% low and 5% (45 cases); Young's modulus 18% low and 21% (29 cases); index 1% high and 3% (34 cases); dielectric constant κ 3% low and 37% (76 cases); Tauc gap 13% low and 23% (31 cases, and 1 with no value). Over amorphous materials of all sorts, they were 1% high and 2% for 50 bond lengths, and 1% high and 13% for 53 coordination numbers. No formation energy or thermal conductivity was compared.", "properties": {"density": {"bar": "met", "least_change_taken_as_resolved": "12%"}, "Young's modulus": {"bar": "missed, with an error in a change of 21% (23% among films), against a bar of 11% and 64% for predicting no change", "least_change_taken_as_resolved": "26%"}, "refractive index": {"bar": "missed, with an error in a change of 4.1% among films, against a bar of 3.5% and 19% for predicting no change", "least_change_taken_as_resolved": "7%"}, "dielectric constant κ": {"bar": "missed, with an error in a change of 37% (45% among films), against a bar of 15% and 90% for predicting no change", "least_change_taken_as_resolved": "57%"}, "Tauc gap": {"bar": "missed, with an error in a change of 23%, against a bar of 9% and 39% for predicting no change", "least_change_taken_as_resolved": "26%"}, "mean bond length": {"bar": "missed, with an error in a change of 2.7% among films, against a bar of 2% and 22% for predicting no change", "least_change_taken_as_resolved": "4%"}, "mean coordination number": {"bar": "missed, with an error in a change of 13% (15% among films), against a bar of 10% and 69% for predicting no change", "least_change_taken_as_resolved": "17%"}}}, "atoms_in_the_cell": {"Al": 21, "N": 27, "O": 31, "Si": 20}, "density_g_per_cm3": 2.902, "youngs_modulus_gpa": 166.286, "mean_coordination": 4.146, "mean_bond_length_angstrom": 1.783, "formation_energy_ev_per_atom": -2.118, "static_dielectric_constant": 7.853, "refractive_index": 1.806, "tauc_gap_ev": 5.306, "bulk_modulus_gpa": 115.973, "shear_modulus_gpa": 65.933, "electronic_dielectric_constant": 3.19, "hse06_gap_between_levels_at_gamma_ev": 4.575, "failures": [], "structure_from_the_learned_potential": {"cubic_cell_side_angstrom": 10.472, "positions_angstrom": {"Al": [[8.038, 3.373, 4.885], [6.839, 2.244, 7.601], [8.281, 6.338, 4.339], [0.93, 6.931, 4.064], [5.963, 7.273, 8.657], [5.589, 6.249, 3.888], [3.59, 7.805, 2.378], [2.194, 3.746, 9.883], [8.329, 8.024, 6.967], [6.408, 7.839, 1.901], [7.126, 5.347, 7.161], [4.61, 5.121, 1.207], [9.471, 0.731, 3.932], [10.248, 10.256, 0.688], [9.566, 0.124, 7.982], [7.449, 0.075, 9.599], [4.2, 2.44, 6.219], [1.356, 6.778, 6.678], [0.719, 2.127, 1.576], [3.487, 7.791, 5.763], [0.679, 9.718, 6.04]], "N": [[5.523, 9.295, 1.163], [2.386, 2.257, 8.708], [6.219, 4.263, 0.965], [2.475, 2.003, 5.88], [7.024, 5.53, 9.116], [5.981, 9.454, 8.798], [4.949, 6.636, 2.172], [5.921, 10.425, 4.13], [9.622, 5.748, 10.217], [1.934, 2.197, 2.953], [7.03, 1.043, 0.651], [6.868, 7.71, 3.793], [4.122, 0.33, 10.203], [0.686, 0.57, 7.348], [0.62, 3.491, 0.395], [10.343, 6.112, 7.475], [7.04, 9.195, 6.273], [1.527, 7.162, 9.872], [8.715, 3.608, 1.721], [4.374, 7.574, 9.577], [9.647, 1.046, 1.994], [7.179, 2.379, 3.108], [5.663, 6.412, 7.095], [1.63, 8.16, 5.501], [7.042, 4.967, 3.801], [4.712, 1.522, 2.259], [3.047, 6.614, 7.401]], "O": [[9.693, 9.102, 6.917], [4.372, 9.401, 6.221], [9.754, 6.956, 3.759], [0.443, 3.365, 6.993], [7.245, 3.631, 6.553], [1.195, 5.543, 5.335], [9.224, 10.157, 9.72], [3.991, 8.386, 4.025], [0.116, 8.673, 1.226], [2.859, 8.723, 1.08], [5.491, 1.152, 6.974], [8.416, 3.409, 9.703], [1.668, 4.998, 8.805], [1.862, 7.066, 2.497], [3.796, 4.169, 2.434], [3.569, 5.152, 10.191], [7.993, 7.713, 8.697], [7.959, 0.961, 8.071], [4.15, 6.147, 5.07], [4.237, 4.032, 6.883], [5.073, 2.519, 4.725], [1.319, 0.712, 0.363], [6.015, 2.965, 8.941], [8.592, 9.739, 4.025], [3.081, 2.567, 0.565], [3.174, 0.232, 4.137], [9.319, 4.573, 5.187], [8.879, 1.872, 5.064], [7.566, 7.255, 0.75], [8.065, 6.507, 6.13], [0.659, 0.341, 4.544]], "Si": [[7.171, 9.246, 4.55], [0.422, 6.004, 9.115], [5.364, 0.551, 1.022], [2.715, 1.245, 10.02], [6.847, 3.973, 9.869], [2.01, 1.337, 4.403], [0.029, 4.744, 6.269], [3.051, 6.503, 9.247], [4.413, 9.857, 4.558], [5.752, 1.605, 3.61], [7.176, 4.046, 2.357], [4.288, 5.598, 6.681], [1.466, 2.061, 7.272], [9.546, 4.076, 0.281], [8.157, 6.569, 9.911], [1.463, 7.881, 0.972], [8.143, 1.889, 1.707], [3.411, 2.644, 2.202], [4.686, 9.152, 10.095], [5.801, 9.947, 7.134]]}}, "structure_relaxed_by_dft": {"cubic_cell_side_angstrom": 10.464, "positions_angstrom": {"Al": [[8.02, 3.366, 4.878], [6.834, 2.237, 7.59], [8.275, 6.324, 4.334], [0.92, 6.913, 4.051], [5.966, 7.288, 8.644], [5.584, 6.244, 3.889], [3.575, 7.777, 2.38], [2.198, 3.746, 9.884], [8.314, 8.024, 6.959], [6.406, 7.834, 1.904], [7.129, 5.343, 7.152], [4.609, 5.118, 1.208], [9.474, 0.724, 3.928], [10.237, 10.249, 0.688], [9.563, 0.12, 7.978], [7.441, 0.071, 9.592], [4.195, 2.452, 6.221], [1.347, 6.768, 6.66], [0.723, 2.124, 1.578], [3.466, 7.794, 5.746], [0.678, 9.707, 6.038]], "N": [[5.543, 9.294, 1.152], [2.386, 2.261, 8.704], [6.217, 4.26, 0.965], [2.473, 2.011, 5.883], [7.025, 5.513, 9.101], [5.978, 9.447, 8.785], [4.951, 6.633, 2.169], [5.922, 10.417, 4.119], [9.615, 5.75, 10.206], [1.933, 2.198, 2.957], [7.028, 1.053, 0.651], [6.86, 7.7, 3.791], [4.106, 0.315, 10.209], [0.696, 0.562, 7.35], [0.629, 3.501, 0.414], [10.336, 6.089, 7.461], [7.034, 9.19, 6.262], [1.521, 7.169, 9.854], [8.714, 3.617, 1.738], [4.372, 7.568, 9.564], [9.642, 1.045, 1.994], [7.175, 2.379, 3.108], [5.669, 6.414, 7.088], [1.61, 8.15, 5.481], [7.027, 4.96, 3.807], [4.711, 1.529, 2.26], [3.04, 6.628, 7.384]], "O": [[9.685, 9.088, 6.912], [4.37, 9.384, 6.212], [9.74, 6.934, 3.731], [0.43, 3.354, 6.985], [7.238, 3.63, 6.552], [1.193, 5.533, 5.317], [9.214, 10.147, 9.714], [3.97, 8.385, 4.011], [0.117, 8.671, 1.236], [2.856, 8.712, 1.091], [5.481, 1.151, 6.965], [8.424, 3.4, 9.724], [1.663, 4.99, 8.806], [1.853, 7.035, 2.484], [3.798, 4.169, 2.438], [3.558, 5.153, 10.192], [7.984, 7.704, 8.684], [7.953, 0.957, 8.059], [4.147, 6.154, 5.066], [4.236, 4.042, 6.888], [5.077, 2.526, 4.729], [1.31, 0.712, 0.362], [6.023, 2.945, 8.943], [8.592, 9.726, 4.019], [3.076, 2.564, 0.568], [3.182, 0.25, 4.144], [9.306, 4.565, 5.168], [8.873, 1.87, 5.052], [7.553, 7.234, 0.752], [8.063, 6.508, 6.12], [0.665, 0.34, 4.544]], "Si": [[7.167, 9.232, 4.542], [0.419, 6.001, 9.101], [5.364, 0.556, 1.025], [2.711, 1.244, 10.011], [6.847, 3.967, 9.866], [2.01, 1.344, 4.409], [0.022, 4.735, 6.258], [3.049, 6.508, 9.232], [4.414, 9.851, 4.543], [5.747, 1.607, 3.614], [7.167, 4.046, 2.362], [4.289, 5.61, 6.681], [1.464, 2.057, 7.272], [9.55, 4.087, 0.302], [8.144, 6.557, 9.898], [1.458, 7.873, 0.969], [8.142, 1.894, 1.705], [3.409, 2.644, 2.207], [4.691, 9.141, 10.092], [5.797, 9.938, 7.126]]}}, "run_times": ["melt and quench on the learned potential PET-MAD-S 1.6 (with VASP's single points, to correct its pressure), 6 runs (99 to 104 atoms): 5,234 to 5,601 s each on 4 vCPUs (Intel Xeon).", "r²SCAN+rVV10 relaxation in VASP, 6 runs (99 to 104 atoms): 271 to 481 s each on 16 vCPUs (AMD EPYC).", "r²SCAN response to a field in VASP, 4 runs (99 to 104 atoms): 758 to 965 s each on 16 vCPUs (AMD EPYC).", "r²SCAN+rVV10 force constants in VASP, 4 runs (99 to 104 atoms): 463 to 754 s each on 16 vCPUs (AMD EPYC, Intel Xeon).", "r²SCAN+rVV10 elastic constants in VASP, 6 runs (99 to 104 atoms): 700 to 1,622 s each on 16 vCPUs (AMD EPYC).", "HSE06 levels in VASP, 4 runs (99 to 104 atoms): 129 to 225 s each on 16 vCPUs (AMD EPYC).", "r²SCAN optical spectrum in VASP, 4 runs (99 to 104 atoms): 483 to 590 s each on 16 vCPUs (AMD EPYC)."]}